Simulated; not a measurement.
{"material": "amorphous In₅₇Ga₃₃Sn₁₀ oxide", "nominal_atomic_percent": {"Ga": 12.94, "In": 22.35, "O": 60.78, "Sn": 3.92}, "how_its_cells_were_made": "The learned potential PET-MAD-S 1.6 cooled 6 melts of about 101 atoms (starting temperature 3300 to 3600 K) at 73 to 78 K/ps, with its pressure corrected to DFT's, to 45% of their starting temperature, and then to 300 K in a few ps. VASP, in r²SCAN+rVV10 without spin, then relaxed each glass's atoms and volume at 0 K. Springs kept the hot anions from pairing. So fast a quench leaves more disorder than a real glass has, and the composition may really crystallise or unmix.", "cell": "Number 3 of 6. One cell's values scatter about the glass's.", "atoms_in_the_cell": {"Ga": 13, "In": 21, "O": 59, "Sn": 4}, "structure": {"method": "A learned potential's quench, last relaxed in r²SCAN+rVV10 by our DFT code.", "cubic_cell_side_angstrom": 10.838, "positions_angstrom": {"Ga": [[0.93, 10.42, 8.43], [8.8, 0.13, 10.13], [2.92, 2.99, 3.5], [9.43, 10.76, 6.03], [2.9, 1.51, 9.11], [5.86, 0.63, 0.06], [3.87, 8.46, 4.86], [7.51, 7.35, 1.65], [9.86, 8.61, 0.54], [3.99, 6.8, 7.79], [8.18, 4.52, 3.61], [3.5, 10.13, 0.83], [6.81, 8.77, 9.55]], "In": [[9.83, 7.74, 4.0], [7.99, 5.97, 9.23], [6.81, 8.26, 5.94], [4.59, 9.95, 8.1], [5.11, 0.04, 3.67], [1.0, 10.36, 3.71], [7.9, 2.8, 0.33], [10.65, 2.61, 5.32], [2.27, 4.23, 7.88], [9.45, 8.47, 7.81], [1.12, 6.87, 9.27], [10.38, 3.17, 9.17], [9.83, 5.2, 1.17], [9.79, 5.56, 6.46], [5.1, 5.83, 3.55], [8.6, 0.06, 2.8], [5.28, 3.72, 9.09], [1.97, 7.25, 1.89], [2.04, 5.56, 4.87], [6.84, 1.19, 6.13], [2.97, 0.92, 5.93]], "O": [[9.75, 9.89, 4.45], [3.74, 4.49, 4.17], [8.86, 1.8, 9.49], [8.75, 9.14, 9.84], [3.92, 1.67, 4.2], [8.84, 7.58, 5.87], [10.31, 10.53, 0.35], [3.27, 3.27, 9.84], [2.63, 10.72, 7.82], [3.97, 0.27, 10.07], [4.24, 8.25, 6.65], [3.2, 6.43, 9.45], [3.5, 8.32, 0.89], [7.02, 0.75, 3.98], [5.99, 6.31, 1.85], [1.15, 1.09, 9.63], [0.66, 8.44, 2.96], [3.23, 7.08, 3.81], [8.71, 8.83, 2.09], [8.6, 6.27, 2.97], [0.77, 8.63, 8.32], [2.34, 6.05, 6.95], [6.03, 5.48, 10.0], [4.99, 0.22, 6.38], [6.48, 10.59, 9.34], [7.73, 0.67, 0.86], [0.58, 7.68, 0.28], [5.94, 6.43, 5.42], [10.0, 6.48, 8.38], [6.13, 2.85, 7.22], [1.49, 3.49, 4.58], [2.99, 10.01, 4.47], [7.4, 7.74, 8.12], [0.92, 5.33, 1.83], [8.91, 1.65, 5.89], [6.37, 8.22, 0.39], [0.2, 3.01, 0.4], [4.76, 5.08, 7.53], [9.4, 4.23, 4.89], [3.06, 2.4, 7.46], [0.27, 6.48, 5.1], [7.71, 10.07, 6.55], [5.03, 10.82, 1.58], [4.97, 8.16, 9.1], [8.61, 3.68, 2.04], [1.09, 4.77, 9.64], [0.88, 0.76, 5.48], [7.93, 4.98, 7.34], [0.19, 3.7, 7.25], [5.59, 8.89, 4.25], [8.79, 6.84, 0.32], [10.07, 10.56, 7.75], [10.53, 1.04, 2.76], [3.44, 5.62, 1.15], [8.94, 4.36, 10.19], [5.96, 2.46, 10.59], [6.53, 4.13, 4.3], [2.01, 10.71, 1.69], [2.43, 2.64, 1.75]], "Sn": [[0.7, 1.19, 1.0], [4.76, 6.86, 0.07], [6.31, 4.62, 6.26], [2.11, 4.21, 0.53]]}}, "density": {"method": "The volume that VASP's r²SCAN+rVV10 gave after the learned potential's quench.", "known_error": "It was 4% from the measured density (root mean square) in 45 oxide glasses and dense films.", "g_per_cm3": 6.18}, "thermal_conductivity": {"method": "Calculated by the harmonic theory of Allen and Feldman, in r²SCAN+rVV10 without spin, by our plane-wave PAW DFT code. That relaxed the cell's atoms again at its volume, to 0.003 eV/Å, and found its force constants by perturbation theory, at 500 eV and Γ. They were interpolated to 4×4×4 wavevectors, with the long-ranged forces of the Born charges. A mode's diffusivity sums its couplings to the others by the heat flux, and we gave that sum's delta function a Gaussian's standard deviation of 1 meV, which is four spacings of the lower half of the modes. The modes have Bose–Einstein statistics, and the structure is frozen at every temperature. Anharmonicity, the long free paths of sound waves, any electrons' heat and a film's interfaces are left out.", "known_error": "It usually reads low, and it failed its check on films. For about 55 bulk oxide glasses at room temperature, it gave a median 0.8 of the measured value, and 0.65 to 1.1 for eight in ten. About a quarter of those were measured as diffusivities, which we multiplied by our own heat capacities. For 19 oxide and nitride films the median was 0.8 too, but that range was 0.5 to 1.6, and it predicted the changes between one laboratory's films no better than assuming none. In–Zn and In–Ga–Zn oxides read 0.45 to 0.75, and no oxide of Hf or Zr could be checked. Other temperatures are nearly unchecked, and the cold values can be much lower still, as Si₃N₄'s was at 100 K.", "at_300_k_w_per_m_k": 0.75, "along_x_y_and_z_at_300_k_w_per_m_k": [0.783, 0.788, 0.679], "by_temperature_w_per_m_k": {"100 K": 0.431, "150 K": 0.562, "200 K": 0.649, "250 K": 0.709, "300 K": 0.75, "400 K": 0.8, "500 K": 0.827, "600 K": 0.843}}, "dielectric_response": {"method": "Perturbation theory in r²SCAN+rVV10 by our DFT code, on a shifted 2×2×2 mesh, with the ions' part from the harmonic modes at Γ. One soft mode can dominate that part in a cell.", "known_error": "These weren't themselves checked against measurements. In 356 oxide cells both constants were a median 2% above those of a method in VASP, whose static constant erred by about 25% against measured oxides. That one was 1.6 to 1.8 times too high for five of nine films with much La or Zr, and only 0.4 to 0.6 of the four highest measured constants, those of Nb₂O₅, SrTa₂O₆, LaLuO₃ and a bismuth borate.", "electronic_dielectric_constant": 4.08, "static_dielectric_constant": 16.0, "mean_born_charges_e": {"Ga": 2.92, "In": 3.24, "O": -2.07, "Sn": 4.02}}, "run_times": ["r²SCAN+rVV10 relaxation, perturbation theory with a field and Allen–Feldman sums in our DFT code (97 atoms): 781 s on 16 vCPUs (AMD EPYC)."]}